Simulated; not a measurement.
{"formula": "BaTiO3", "space_group": "P4mm", "property": "vacancy", "of": {"defect": "Ba vacancy", "charge": 0}, "method": {"name": "r²SCAN supercell, relaxed in a fixed cell", "program": "dft", "known_error": "In 25 pure metals the vacancy's energy was 0.3 eV from the measured one on average and up to 1.1 eV off, and five vacancies other than O's in compounds with a gap were 0.2 to 1.1 eV too low; no alloy or metallic compound was checked, and of magnetic compounds only two oxides, whose O vacancies were 0.3 and 0.9 eV too high."}, "notes": ["It is in a supercell of 80 atoms that repeats every 11.2 Å.", "In the compound the chemical potential of Ba is at most its element's, and wherever it is lower, the vacancy costs less by as much.", "Only the neutral defect was calculated, though in a crystal with a gap a charged one may cost less.", "The remaining notes are on the crystal's structure and ground state.", "The gap in r²SCAN is typically 20 to 30% too narrow, by our tests."], "caution": "Some of these results are doubtful; see the notes after them.", "values": {"formation_energy_with_its_atom_put_in_its_element_eV": 9.22, "the_same_with_no_atom_moved_eV": 10.22, "element_as": "bcc Ba (space group Im-3m)", "change_of_net_moment_muB": null}, "structure": {"cell": {"a": 3.972, "c": 4.113}, "sites": [["Ba", "1a", 0, 0, 0], ["Ti", "1b", 0.5, 0.5, 0.4819], ["O", "1b", 0.5, 0.5, 0.0391], ["O", "2c", 0.5, 0, 0.5222]], "relaxed_in": "r²SCAN", "starting_structure": "a measured one from the Crystallography Open Database"}, "ground_state": {"method": "r²SCAN", "program": "dft", "energy_above_hull_meV_per_atom": 0, "magnetic_order": "none"}, "notes_on_the_results": {"notes": ["Relaxing moves the nearest atoms: 12 O by 0.04 Å outwards on average.", "It has no moment. A state with 1.5 μB lies 0.04 eV lower in this cell. It was set aside, since it lies higher once each has its estimated correction for band filling. That estimate is rough for such a vacancy, so its moment is unsure. The crystal's gap in r²SCAN is 2.23 eV, and the vacancy leaves 2.0 holes in the valence band or near it. Electrons or holes crowd the band of so small a cell, and an estimate of that, 0.43 eV, has been taken off the energy. Even so, the vacancy's energy can lie 0.5 eV from a lone one's.", "Many real oxides, nitrides and halides trap a hole on one or two anions beside a cation's vacancy, and a functional without exact exchange tends to spread it. So such a vacancy's empty levels may lie much deeper in the gap, and nothing here shows that it is a shallow acceptor.", "A learned potential (PET-OMat) gave DFT its first guess, and found no other low minimum by pushing the atoms around this vacancy. Four further starting structures for DFT had a new bond between two of the vacancy's anions. Those gave no clearly lower form. Also relaxed: the same site from a starting structure with bonded anions, 0.63 eV higher (its largest move is O's 0.68 Å and its shortest new contact is O–O at 1.49 Å); the same site from a starting structure with bonded anions, 0.68 eV higher (its largest move is O's 1.28 Å and its shortest new contact is O–O at 1.47 Å); the same site from a starting structure with bonded anions, 0.76 eV higher (its largest move is O's 1.40 Å and its shortest new contact is O–O at 1.47 Å); the same site from a starting structure with bonded anions, 0.99 eV higher."]}, "run_times": {"this_property": ["The learned potential PET-OMat, relaxations of a supercell with a vacancy (79 atoms, 1 defect position): 63 s on 16 vCPUs (AMD EPYC).", "r²SCAN relaxation in a fixed cell, 7 runs (2×2×2 k-mesh): from 23 s (79 atoms, 5 steps) to 77 s (79 atoms, 11 steps) on 16 vCPUs (AMD EPYC), summing to 6.3 min.", "r²SCAN single point, 11 runs (79 atoms): from 24 s (16 k-points) to 62 s (2×2×2 k-mesh, spin-polarised) on 16 vCPUs (AMD EPYC), summing to 8.7 min.", "r²SCAN single point, 3 runs: from 5 s (5 atoms, 128 k-points) to 43 s (79 atoms, 2×2×2 k-mesh) on 4 vCPUs (AMD EPYC), summing to 53 s.", "Together these used 4.4 vCPU-hours.", "Its runs, timed or not, include those on the perfect crystal, but not any shared ones behind its element's energy."]}}